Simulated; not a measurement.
{"formula": "WMoSe4", "space_group": "P-6m2", "property": "self-trapping of a carrier as a small polaron", "of": {"carrier": "hole"}, "method": {"name": "r²SCAN+rVV10 supercell at one k-point, searched from several distortions in PBEsol, with the carrier's self-interaction avoided by taking its energy from an orbital of the distorted, neutral cell and its forces from a run with a twentieth of it", "program": "VASP 6.6.1, with our DFT code for the permittivities", "known_error": "In 34 cases in oxides and halides, of which only three were free holes, it agreed with measurement on whether a carrier traps itself."}, "notes": ["A starting distortion around a single atom was calculated for W, Se and Mo.", "The values leave out spin–orbit coupling."], "caution": "The crystal's structure or ground state is in some doubt; see the notes after the results.", "structure": {"cell": {"a": 3.305, "c": 13.125}, "sites": [["W", "1a", 0, 0, 0], ["Mo", "1d", "1/3", "2/3", 0.5], ["Se", "2h", "1/3", "2/3", 0.1267], ["Se", "2i", "2/3", "1/3", 0.3737]], "relaxed_in": "r²SCAN+rVV10", "starting_structure": "a calculated one from the Open Quantum Materials Database"}, "values": {"trapping_energy_eV": 0.0}, "ground_state": {"method": "r²SCAN+rVV10", "program": "our DFT code", "energy_above_hull_meV_per_atom": 3, "magnetic_order": "none"}, "notes_on_the_results": {"notes": ["The supercell has 54 atoms, and its images lie 9.9 Å apart. In that cell, at one mean-value k-point, away from Γ, VASP relaxed eight starting distortions with PBEsol, in which none bound the hole, and then the likeliest of them with r²SCAN+rVV10. In r²SCAN+rVV10, at that k-point, the undistorted cell's highest filled orbital is 54% on W, 25% on Se and 21% on Mo, counting only what lies within spheres about the atoms.", "No self-trapped hole was found. From the likeliest starting structure it spread too far to count as localised in both functionals, even when the forces that it exerts on the atoms were artificially increased. So the trapping energy is given as 0. A large polaron, wider than the cell, isn't ruled out.", "The remaining notes are on the crystal's structure and ground state.", "The crystal's relaxation began in space group Amm2 with 6 atoms in the primitive cell, and ended within 0.03 Å of the higher symmetry of space group P-6m2.", "At its size, the gap in r²SCAN+rVV10 is typically 20 to 40% too narrow, by our tests, and can be under half the real one."]}, "run_times": {"this_property": ["Our DFT code, r²SCAN single point, 2 runs (6 atoms): 6 s (96 k-points) and 13 s (363 k-points) on 4 vCPUs (AMD EPYC).", "Our DFT code, r²SCAN single point with band energies, 3 runs (6 atoms, 96 k-points): from 12 s (bands at 131 k-points) to 16 s (bands at 56 k-points) on 4 vCPUs (AMD EPYC), summing to 42 s.", "Our DFT code, r²SCAN DFPT Γ-point phonons, permittivity and Born charges with their ground state (6 atoms, 200 k-points, further k-points of its own for the field's response): 44 s on 16 vCPUs (AMD EPYC)."]}}